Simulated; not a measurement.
{"series": "dissociative adsorption, as the crystal changes (reaction: H₂Se(g) → SeH* + H*; face: (001)-2×1; cover of the other sites: none; site: neighbouring atoms of two dimers in one row)", "what_changes": "the crystal", "about": "These values are gathered from the members' own records, and the series may have further members that aren't given here. A pair of members is compared in the methods that have both. The methods disagree on it if two put it in opposite orders, each by more than any stated margin, and it's otherwise too close to tell if one is within that margin. Signs are counted likewise. A percentage is null where the mean size is within the margin. Agreement between methods doesn't show that they're right.", "quantities": [{"quantity": "the largest rise on the whole way from the reactants to the products, any desorption included, in eV", "methods_and_checks": ["Plane-wave PAW DFT on slabs in the DFT code, with no zero-point terms. A learned potential proposed the structures, r²SCAN+rVV10 converged them, and any other method is a single point on those. This sort of step missed our check against measurements. Against 3 measured activation energies of hydrides' and HCl's sticking on Si(001) and Ge(001), with zero-point terms added and the lowest of our mechanisms for each, r²SCAN+rVV10 was off by 0.33 eV on average (98% of their mean size), and too low in each. On the same structures the error was 0.26 eV (77%) in HSE06-D3(BJ), 0.21 eV (62%) in rev-vdW-DF2, 0.19 eV (57%) in RPBE. An apparent activation energy of sticking is only a rough measure of the saddle's energy from the gas. RPBE has no dispersion term, so can put a state that dispersion binds, as it does a large adsorbed molecule, far too high. The methods' agreement is therefore also counted without it."], "members": [{"member": "Ge, at neighbouring atoms of two dimers in one row (bare Ge and bare Ge)", "r²SCAN+rVV10": 0.07, "HSE06-D3(BJ)": 0.14, "rev-vdW-DF2": 0.1, "RPBE": 0.09}, {"member": "Si, at neighbouring atoms of two dimers in one row (bare Si and bare Si)", "note": "No saddle was found. Its own record lists a doubt.", "r²SCAN+rVV10": 0.0}]}, {"quantity": "the reaction energy, in eV", "methods_and_checks": ["Plane-wave PAW DFT on slabs in the DFT code, with no zero-point terms. A learned potential proposed the structures, r²SCAN+rVV10 converged them, and any other method is a single point on those. This sort of step missed our check against measurements. Against 3 measured activation energies of hydrides' and HCl's sticking on Si(001) and Ge(001), with zero-point terms added and the lowest of our mechanisms for each, r²SCAN+rVV10 was off by 0.33 eV on average (98% of their mean size), and too low in each. On the same structures the error was 0.26 eV (77%) in HSE06-D3(BJ), 0.21 eV (62%) in rev-vdW-DF2, 0.19 eV (57%) in RPBE. An apparent activation energy of sticking is only a rough measure of the saddle's energy from the gas. RPBE has no dispersion term, so can put a state that dispersion binds, as it does a large adsorbed molecule, far too high. The methods' agreement is therefore also counted without it."], "members": [{"member": "Ge, at neighbouring atoms of two dimers in one row (bare Ge and bare Ge)", "r²SCAN+rVV10": -1.72, "HSE06-D3(BJ)": -1.74, "rev-vdW-DF2": -1.39, "RPBE": -1.02}, {"member": "Si, at neighbouring atoms of two dimers in one row (bare Si and bare Si)", "note": "Its own record lists a doubt.", "r²SCAN+rVV10": -2.64, "HSE06-D3(BJ)": -2.61, "rev-vdW-DF2": -2.21, "RPBE": -1.82}], "agreement": {"margin": 0.03, "all methods but RPBE": {"on_each_member's_sign": {"agree": 2, "disagree": 0}, "on_each_pair's_order": {"agree": 1, "disagree": 0}}, "all methods": {"on_each_member's_sign": {"agree": 2, "disagree": 0}, "on_each_pair's_order": {"agree": 1, "disagree": 0}}, "HSE06-D3(BJ) against r²SCAN+rVV10": {"on_each_member's_sign": {"agree": 2, "disagree": 0}, "on_each_pair's_order": {"agree": 1, "disagree": 0}, "mean_difference": 0.005, "mean_absolute_difference_as_percent_of_the_mean_size": 1.1, "mean_absolute_difference_in_changes_between_members_as_percent_of_their_mean_size": 5.4}, "rev-vdW-DF2 against r²SCAN+rVV10": {"on_each_member's_sign": {"agree": 2, "disagree": 0}, "on_each_pair's_order": {"agree": 1, "disagree": 0}, "mean_difference": 0.38, "mean_absolute_difference_as_percent_of_the_mean_size": 17.4, "mean_absolute_difference_in_changes_between_members_as_percent_of_their_mean_size": 10.9}, "RPBE against r²SCAN+rVV10": {"on_each_member's_sign": {"agree": 2, "disagree": 0}, "on_each_pair's_order": {"agree": 1, "disagree": 0}, "mean_difference": 0.76, "mean_absolute_difference_as_percent_of_the_mean_size": 34.9, "mean_absolute_difference_in_changes_between_members_as_percent_of_their_mean_size": 13.0}}}]}